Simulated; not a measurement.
{"material": "amorphous Al₀.₅Ti₀.₅O₁.₀₇N₀.₄₆ on Ge₇Sn", "family": "amorphous insulators on silicon, germanium and other cubic channels", "design": {"channel": "Ge7Sn", "host": "Al", "guest": "Ti", "share": 0.5, "nitrogen": 0.3}, "what": "one cell of amorphous Al₀.₅Ti₀.₅O₁.₀₇N₀.₄₆", "formula": "Al23Ti23N21O49", "method": "Quenched from the melt with the learned potential PET-MAD, which also gave the vibrations, and relaxed with its cell in r²SCAN (our DFT code). The gap with vibrations is from one snapshot, so its difference from the gap at rest is noisy. A gap is at Γ. It passes over one filled level for every 20 anions, and up to as many empty ones that are spread over fewer than ten atoms. The optical permittivity is from r²SCAN in VASP.", "check_against_measurements": {"summary": "This method failed its check, against internal photoemission from one group on 12 channels and photoemission from seven groups on silicon. Between channels, a change in the insulator's conduction edge over the channel's valence edge was 0.68 eV off (root mean square), where 0.5 was allowed and predicting no change gives 0.70. A change of insulator was 0.69 eV off for electrons, against 0.64, and 0.87 for holes, against 0.92. Without silica, both were about twice as far off as predicting no change. Against internal photoemission, the conduction edges of insulators other than silica lay 0.5 eV too low on silicon, on average, and 0.5 eV too high on germanium. Barriers for holes were 0.7 eV too high on average, and Al₂O₃'s and HfO₂'s on silicon 0.9 to 2.3 eV too high. Nine of the alloy channels weren't compared, SiGe among them. The channel's gap, which the barrier for electrons subtracts, is unchecked, as are the density, the permittivity and the bonds.", "properties": {}}, "caveats": ["By our own rule, a cell is partly crystallised if its cations' strongest Bragg peak is over half a perfect crystal's. Glassy ones have 0.15 to 0.4 of it, and some lie between.", "The hybrid's gaps of these glasses can miss those of real films by about 2 eV either way. Silica's is 9.9 eV against a measured 8.9 (Afanas'ev and Stesmans, 2000)."], "quench_ps": 14.4, "partly_crystallised": false, "density_g_cm3": 3.349, "optical_permittivity_zz": 4.735, "gap_ev": {"r2scan": 2.469, "hse06": 3.403, "dielectric_dependent_pbe0": 3.837, "dielectric_dependent_pbe0_with_vibrations": 4.193}, "cations": {"Al": {"anions_around": 4.435, "median_bond_angstrom": 1.833}, "Ti": {"anions_around": 5.435, "median_bond_angstrom": 1.963}}, "largest_force_left_ev_angstrom": 0.046, "structure_from_learned_potential": {"lattice_angstrom": [[11.178, 0.0, 0.0], [0.0, 11.178, 0.0], [0.0, 0.0, 11.178]], "sites_fractional": [["Al", 0.5246, 0.0612, 0.4704], ["O", 0.4336, 0.8091, 0.3153], ["O", 0.127, 0.1718, 0.1322], ["O", 0.3629, 0.4457, 0.0223], ["N", 0.5397, 0.5042, 0.1658], ["O", 0.5117, 0.332, 0.3288], ["Al", 0.4599, 0.5764, 0.0276], ["Al", 0.6671, 0.8566, 0.6068], ["N", 0.118, 0.3715, 0.9683], ["Ti", 0.6378, 0.5825, 0.5318], ["N", 0.5018, 0.6196, 0.6109], ["O", 0.1509, 0.7344, 0.2876], ["Ti", 0.0975, 0.486, 0.5943], ["Ti", 0.4525, 0.9659, 0.7401], ["Ti", 0.9061, 0.9068, 0.2759], ["O", 0.4504, 0.3703, 0.5905], ["O", 0.8636, 0.0498, 0.8101], ["Ti", 0.2096, 0.4425, 0.8465], ["O", 0.1165, 0.0661, 0.5726], ["O", 0.6634, 0.4271, 0.4741], ["Al", 0.7459, 0.7198, 0.3567], ["Al", 0.8157, 0.4899, 0.1214], ["N", 0.7974, 0.5937, 0.2542], ["O", 0.7158, 0.8625, 0.3003], ["Al", 0.0378, 0.3222, 0.113], ["Al", 0.7438, 0.2724, 0.068], ["O", 0.9443, 0.7775, 0.17], ["N", 0.2753, 0.938, 0.4542], ["O", 0.0595, 0.5318, 0.3566], ["N", 0.5984, 0.63, 0.3732], ["O", 0.7571, 0.3695, 0.2078], ["N", 0.9811, 0.5095, 0.1141], ["O", 0.5362, 0.2723, 0.9202], ["O", 0.7362, 0.7282, 0.5345], ["Ti", 0.382, 0.4074, 0.195], ["Ti", 0.226, 0.5902, 0.3418], ["O", 0.1563, 0.612, 0.9004], ["N", 0.3147, 0.6614, 0.4652], ["O", 0.1828, 0.2004, 0.3766], ["Al", 0.5547, 0.662, 0.7622], ["Al", 0.1977, 0.0791, 0.8353], ["O", 0.9006, 0.6854, 0.9501], ["Ti", 0.3705, 0.2311, 0.6764], ["N", 0.9121, 0.2419, 0.0217], ["N", 0.2539, 0.5576, 0.6969], ["N", 0.055, 0.9845, 0.2984], ["Ti", 0.1945, 0.8925, 0.3089], ["Al", 0.9628, 0.9259, 0.8022], ["O", 0.5005, 0.7191, 0.0964], ["O", 0.9053, 0.7681, 0.3945], ["Al", 0.4484, 0.9399, 0.2322], ["Al", 0.7597, 0.45, 0.8398], ["Ti", 0.0613, 0.2124, 0.6336], ["Ti", 0.7931, 0.1054, 0.5034], ["O", 0.2899, 0.1235, 0.9578], ["Al", 0.6448, 0.1992, 0.8259], ["N", 0.388, 0.2385, 0.1431], ["O", 0.9056, 0.1829, 0.5766], ["Ti", 0.3803, 0.8093, 0.5012], ["Al", 0.7895, 0.7156, 0.8365], ["Al", 0.2517, 0.1162, 0.491], ["O", 0.8794, 0.8025, 0.7329], ["Al", 0.1196, 0.3626, 0.3733], ["O", 0.0089, 0.296, 0.2708], ["O", 0.9793, 0.5996, 0.5953], ["O", 0.7133, 0.1424, 0.9578], ["O", 0.8198, 0.0624, 0.345], ["N", 0.0684, 0.1775, 0.7964], ["O", 0.2313, 0.2486, 0.5995], ["N", 0.3164, 0.0592, 0.7147], ["N", 0.3329, 0.8146, 0.677], ["O", 0.6576, 0.1781, 0.1685], ["N", 0.4344, 0.6525, 0.8777], ["N", 0.5259, 0.0544, 0.3119], ["O", 0.4087, 0.1572, 0.5057], ["O", 0.6378, 0.1753, 0.5018], ["Ti", 0.6957, 0.0179, 0.2233], ["N", 0.1278, 0.9309, 0.7954], ["Ti", 0.5554, 0.8372, 0.9889], ["Ti", 0.3606, 0.528, 0.573], ["Ti", 0.1903, 0.9221, 0.6468], ["O", 0.919, 0.4674, 0.8595], ["O", 0.7734, 0.9637, 0.573], ["Ti", 0.9923, 0.3083, 0.8772], ["Ti", 0.9682, 0.6207, 0.2468], ["O", 0.2322, 0.4126, 0.2618], ["O", 0.0892, 0.3953, 0.7329], ["O", 0.4504, 0.9221, 0.897], ["O", 0.0671, 0.8253, 0.576], ["O", 0.2298, 0.4573, 0.4772], ["O", 0.5582, 0.9403, 0.1132], ["O", 0.298, 0.9798, 0.189], ["O", 0.5473, 0.1095, 0.7344], ["O", 0.6048, 0.8171, 0.7454], ["Al", 0.0715, 0.148, 0.278], ["Al", 0.8677, 0.8233, 0.0391], ["O", 0.7189, 0.8068, 0.9596], ["N", 0.7004, 0.5909, 0.7813], ["Ti", 0.2865, 0.6915, 0.7983], ["N", 0.8231, 0.9733, 0.1261], ["Al", 0.0073, 0.5654, 0.9553], ["O", 0.9573, 0.9211, 0.9588], ["Al", 0.5525, 0.3121, 0.4858], ["Al", 0.2722, 0.121, 0.1136], ["Ti", 0.9317, 0.7503, 0.568], ["Al", 0.4857, 0.6694, 0.2544], ["N", 0.323, 0.3216, 0.8099], ["O", 0.0378, 0.356, 0.5172], ["O", 0.5276, 0.9224, 0.5505], ["O", 0.7346, 0.3128, 0.7716], ["Al", 0.5174, 0.1985, 0.2366], ["Ti", 0.8658, 0.0758, 0.9707], ["O", 0.3476, 0.5933, 0.2271], ["Ti", 0.6464, 0.471, 0.2899], ["Ti", 0.3887, 0.2795, 0.9605], ["O", 0.734, 0.4256, 0.9982]]}, "structure_after_r2scan": {"lattice_angstrom": [[11.304, 0.093, -0.447], [0.093, 10.95, -0.051], [-0.447, -0.051, 11.232]], "sites_fractional": [["Al", 0.524, 0.0632, 0.4804], ["O", 0.435, 0.7981, 0.3296], ["O", 0.1353, 0.1724, 0.132], ["O", 0.3535, 0.4544, 0.0185], ["N", 0.5381, 0.4852, 0.1625], ["O", 0.5246, 0.3304, 0.3444], ["Al", 0.4731, 0.5649, 0.0229], ["Al", 0.6758, 0.8622, 0.6087], ["N", 0.1286, 0.3763, 0.9651], ["Ti", 0.6488, 0.5852, 0.544], ["N", 0.5011, 0.6352, 0.5929], ["O", 0.1597, 0.7357, 0.2661], ["Ti", 0.0992, 0.4889, 0.5808], ["Ti", 0.449, 0.9669, 0.7384], ["Ti", 0.9001, 0.9129, 0.2776], ["O", 0.4574, 0.3743, 0.5974], ["O", 0.8744, 0.0638, 0.8163], ["Ti", 0.2067, 0.447, 0.8479], ["O", 0.1161, 0.0663, 0.5656], ["O", 0.6786, 0.4287, 0.4937], ["Al", 0.751, 0.7129, 0.3521], ["Al", 0.8217, 0.4688, 0.1192], ["N", 0.8026, 0.5779, 0.2518], ["O", 0.7149, 0.8542, 0.2864], ["Al", 0.0634, 0.3371, 0.1145], ["Al", 0.6767, 0.283, 0.0607], ["O", 0.9324, 0.7752, 0.1725], ["N", 0.2755, 0.9375, 0.4556], ["O", 0.0625, 0.538, 0.3596], ["N", 0.6159, 0.6192, 0.3689], ["O", 0.75, 0.3541, 0.1951], ["N", 0.9805, 0.5095, 0.1061], ["O", 0.5423, 0.2846, 0.95], ["O", 0.7403, 0.7346, 0.5322], ["Ti", 0.3657, 0.4118, 0.1877], ["Ti", 0.2205, 0.5968, 0.3447], ["O", 0.1528, 0.6147, 0.8922], ["N", 0.2864, 0.6705, 0.4811], ["O", 0.185, 0.2009, 0.3726], ["Al", 0.5571, 0.6649, 0.7531], ["Al", 0.203, 0.0757, 0.8339], ["O", 0.8951, 0.6901, 0.9376], ["Ti", 0.3771, 0.2318, 0.6781], ["N", 0.9421, 0.2373, 0.0104], ["N", 0.2679, 0.5629, 0.7008], ["N", 0.0528, 0.9847, 0.2918], ["Ti", 0.1945, 0.8963, 0.3041], ["Al", 0.9675, 0.9294, 0.8123], ["O", 0.4809, 0.7058, 0.1079], ["O", 0.9042, 0.7679, 0.3958], ["Al", 0.4488, 0.9288, 0.2432], ["Al", 0.7585, 0.4504, 0.8308], ["Ti", 0.0663, 0.2173, 0.6263], ["Ti", 0.7923, 0.1118, 0.5026], ["O", 0.296, 0.1191, 0.9621], ["Al", 0.6321, 0.2125, 0.8315], ["N", 0.3813, 0.2423, 0.1515], ["O", 0.9045, 0.1953, 0.579], ["Ti", 0.3798, 0.8034, 0.5062], ["Al", 0.7783, 0.7267, 0.8214], ["Al", 0.2496, 0.1151, 0.4926], ["O", 0.8822, 0.809, 0.7308], ["Al", 0.1235, 0.3626, 0.3649], ["O", 0.008, 0.2986, 0.2598], ["O", 0.9735, 0.5966, 0.59], ["O", 0.7169, 0.1584, 0.9586], ["O", 0.8134, 0.0592, 0.3478], ["N", 0.0822, 0.1814, 0.7862], ["O", 0.2338, 0.2511, 0.5992], ["N", 0.3132, 0.0585, 0.7165], ["N", 0.3375, 0.8154, 0.6835], ["O", 0.6276, 0.17, 0.1614], ["N", 0.4584, 0.6594, 0.8805], ["N", 0.5274, 0.0489, 0.323], ["O", 0.4043, 0.1516, 0.5148], ["O", 0.637, 0.1756, 0.5172], ["Ti", 0.6845, 0.01, 0.2129], ["N", 0.1304, 0.9256, 0.7956], ["Ti", 0.5463, 0.8181, 0.9945], ["Ti", 0.3607, 0.5292, 0.5741], ["Ti", 0.1875, 0.92, 0.6458], ["O", 0.9169, 0.459, 0.8526], ["O", 0.7757, 0.9704, 0.5741], ["Ti", 0.9985, 0.2994, 0.8744], ["Ti", 0.9614, 0.6184, 0.2407], ["O", 0.206, 0.4119, 0.229], ["O", 0.0921, 0.4055, 0.7211], ["O", 0.4621, 0.9201, 0.893], ["O", 0.0693, 0.8204, 0.5748], ["O", 0.2379, 0.451, 0.4691], ["O", 0.5437, 0.9272, 0.1215], ["O", 0.2985, 0.9748, 0.1937], ["O", 0.5291, 0.1267, 0.7433], ["O", 0.6343, 0.8138, 0.7475], ["Al", 0.0719, 0.1492, 0.267], ["Al", 0.8614, 0.8228, 0.0365], ["O", 0.7063, 0.795, 0.97], ["N", 0.7035, 0.5893, 0.7539], ["Ti", 0.2922, 0.6975, 0.8008], ["N", 0.8174, 0.9799, 0.127], ["Al", 0.0027, 0.5677, 0.9478], ["O", 0.9543, 0.9214, 0.967], ["Al", 0.5658, 0.3213, 0.5035], ["Al", 0.2746, 0.117, 0.1159], ["Ti", 0.9301, 0.7525, 0.5697], ["Al", 0.4886, 0.6587, 0.2638], ["N", 0.3319, 0.3243, 0.8133], ["O", 0.042, 0.3575, 0.502], ["O", 0.5292, 0.9263, 0.5663], ["O", 0.7046, 0.3201, 0.7599], ["Al", 0.5113, 0.1973, 0.2522], ["Ti", 0.8693, 0.087, 0.976], ["O", 0.3668, 0.5628, 0.2827], ["Ti", 0.6509, 0.4603, 0.2894], ["Ti", 0.3847, 0.2776, 0.9638], ["O", 0.7299, 0.4307, 0.9876]]}, "run_times": ["r²SCAN and HSE06 on the channel's crystal in our DFT code (8 atoms): 55 s on 16 vCPUs (Intel Xeon).", "melt, quench and vibrations of the glass with PET-MAD, 6 runs (116 atoms): 3,328 to 3,561 s each on 4 vCPUs (AMD EPYC).", "r²SCAN relaxation of the glass in our DFT code, 6 runs (116 atoms): 139 to 421 s each on 16 vCPUs (AMD EPYC, Intel Xeon).", "levels of the glass in our DFT code, once with HSE06 and twice with dielectric-dependent PBE0, 6 runs (116 atoms): 267 to 682 s each on 16 vCPUs (AMD EPYC, Intel Xeon).", "melt and quench of the insulator on the channel with PET-MAD, 10 runs (253 atoms): 645 to 1,975 s each on 16 vCPUs (AMD EPYC, Intel Xeon).", "r²SCAN relaxation of the stack in our DFT code, 10 runs (253 atoms): 251 to 527 s each on 16 vCPUs (AMD EPYC, Intel Xeon)."]}